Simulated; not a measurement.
{"material": "amorphous SiO₂/largely crystalline HfO₂ with an oxide layer of 75% Sc and 25% Y", "family": "dipole layers between amorphous silica and largely crystalline hafnia", "design": {"dopant": "Y", "codopant": "Sc", "share": 75}, "added_cations_1e14_per_cm2": {"Sc": 5.44, "Y": 1.81}, "method": "Learned potentials made this structure. NEP89 quenched the two films, and PET-MAD relaxed them, and then, with every mass set to 25 u, melted the middle of the stack at 5000 K, held it at 3200 K for 4.5 ps, cooled it to 1400 K in 9 ps and then to 100 K, and relaxed it. r²SCAN at 500 eV (PAW, Γ point, dipole correction) then relaxed it for up to 12 steps, towards 0.12 eV/Å. Atoms tagged 0 stayed where the potentials put them, and those tagged 2 moved as one body. The undoped stacks' and crystalline oxides' values were calculated beforehand in the DFT code, with the same PAW files. A threshold shift is the vacuum step of a blank, which is the same stack with a layer of HfO₂, less this stack's.", "check_against_measurements": "This method missed its check: for six elements, differences between mean shifts were 0.32 V off, where 0.25 was allowed and predicting no change gives 0.44. That supports a large change's direction, and not its size. The other quantities are unchecked. Measured with Sc alone, in other stacks: −0.05 V for a whole film of its oxide, with fixed charge taken out (Adachi et al., ECS Transactions 11(4), 157, 2007). Measured with Y alone, in other stacks: −0.14 V for 0.1 nm of its oxide, and −0.22 V for 0.7 nm (Zheng et al., IEEE Transactions on Electron Devices, 2022).", "limits": "There is no silicon channel, gate metal or fixed charge, and the layer was put at the interface by hand. The potentials have no explicit long-range electrostatics. PET-MAD's energies favour large dipoles more than r²SCAN's do, so it probably exaggerates differences between layers. The slab's free faces can set its gap. The melt's height is fixed by an assumed volume for each oxide, which the added thickness mostly repeats.", "note": "This is one small glass. Its step scatters from glass to glass by 0.6 to 1.2 V, depending on the layer, so only the mean of many is a prediction. A state's shares are as the DFT code divides it among the atoms, and another division would give other shares.", "zero_of_the_shifts": "The blank only adds HfO₂ to HfO₂, which should shift nothing, yet its vacuum step lies 0.26 ± 0.05 V from that of the stack with no layer, for an unknown cause. So the zero of these shifts is unsure by about that much, and those from the blank were mostly more negative than the measured ones. This layer's mean shift is negative from the blank and positive from the stack with no layer, so the calculation doesn't show which way it moves a threshold.", "threshold_shift_of_all_cells_V": {"mean": -0.136, "standard_error": 0.066, "cells": 128, "mean_from_the_stack_with_no_layer": 0.129}, "r2SCAN": {"vacuum_step_hafnia_less_silica_eV": -1.054, "slab_gap_eV": 4.175, "highest_filled_state_shares": {"O": 0.94, "Si": 0.0, "Hf": 0.03, "Sc": 0.03, "Y": 0.01}, "lowest_empty_state_shares": {"O": 0.4, "Si": 0.0, "Hf": 0.59, "Sc": 0.0, "Y": 0.0}, "threshold_shift_V": -0.236, "largest_force_left_eV_per_angstrom": 0.103, "dopants": {"Sc": {"effective_coordination_number": 4.52, "oxygen_bond_angstrom": 2.054, "share_of_its_oxygens_on_Si": 0.35, "share_of_its_oxygens_on_Hf": 0.5}, "Y": {"effective_coordination_number": 5.15, "oxygen_bond_angstrom": 2.272, "share_of_its_oxygens_on_Si": 0.45, "share_of_its_oxygens_on_Hf": 0.55}}, "Si_O_Si_bridges": 42, "oxygens_on_one_Si": 11, "O_O_bonds": 0}, "structure_from_the_learned_potentials": {"cell_angstrom": [10.5, 10.5, 29.0], "elements": "O Si O Si O O O Si Si Si Si O O O O O O O Si O O O O O O O O Si Si O O O Si Si Si Si O O O O O Si O Si Si O O Si O O O Si Si Si O O Si O O O O O O O O O O Si Si O O Si O O O Hf Hf O O O O Hf Hf O O Hf O O O Hf Hf O Hf O O O O O O Hf Hf Hf O Hf Hf O O O O O O O O O Hf Hf Hf O O O O Hf Hf O O O Hf O O Hf O Hf Hf O Hf O O O O Hf O O O O O Sc O Sc Sc O O O Sc O O Y Sc O O O Sc Y O O", "tags": "00011100100010000111001100100010110000110000111000011111110011111011111012211122112222122111112111222211121111111112222122222211112121212212222211111111111111111111", "positions_angstrom": [[5.39, 8.342, 5.885], [2.246, 3.444, 5.969], [2.34, 6.485, 7.953], [2.119, 8.486, 11.879], [9.088, 5.001, 10.732], [6.303, 10.136, 12.936], [1.194, 2.421, 5.251], [0.856, 8.887, 6.467], [7.988, 4.091, 10.016], [4.861, 2.137, 6.583], [2.404, 6.354, 6.324], [0.125, 1.775, 7.576], [9.736, 8.674, 10.088], [1.341, 10.381, 6.03], [5.27, 7.155, 8.201], [6.27, 3.005, 6.595], [5.158, 4.375, 8.444], [3.258, 3.691, 10.184], [2.824, 0.564, 13.14], [5.795, 8.624, 10.672], [3.773, 2.955, 5.676], [7.704, 4.504, 8.479], [7.963, 7.92, 16.258], [5.363, 3.233, 13.191], [3.962, 6.274, 5.955], [1.108, 8.76, 8.065], [2.344, 8.113, 10.269], [6.443, 4.4, 7.448], [5.823, 9.786, 6.499], [7.312, 9.922, 5.91], [8.2, 8.479, 12.142], [1.628, 7.661, 5.729], [6.023, 3.079, 11.773], [8.367, 1.406, 11.167], [0.986, 2.712, 8.556], [5.941, 8.342, 9.056], [6.418, 5.698, 6.456], [5.719, 9.681, 8.127], [3.111, 9.779, 12.175], [0.558, 9.027, 12.119], [4.353, 1.982, 8.135], [0.433, 1.247, 6.073], [5.031, 0.62, 6.025], [8.786, 10.09, 6.462], [9.752, 8.163, 11.674], [7.74, 10.39, 10.511], [2.275, 7.24, 12.903], [1.553, 7.498, 8.966], [9.752, 8.802, 6.2], [9.444, 0.815, 5.611], [1.853, 4.984, 5.634], [2.092, 2.924, 11.049], [0.155, 5.018, 10.366], [6.87, 9.334, 11.725], [1.527, 0.086, 14.011], [2.468, 1.956, 12.277], [8.351, 9.535, 16.22], [5.324, 2.362, 10.472], [0.121, 3.906, 9.204], [8.699, 10.322, 8.078], [7.556, 8.121, 8.952], [6.731, 4.342, 11.026], [9.659, 1.057, 11.978], [0.552, 6.423, 9.686], [1.493, 1.933, 9.883], [2.088, 3.343, 7.568], [1.126, 4.231, 11.496], [8.519, 9.353, 9.328], [4.501, 3.125, 9.29], [8.397, 2.488, 9.977], [9.649, 9.956, 15.354], [5.295, 6.881, 6.599], [3.542, 0.562, 19.988], [7.741, 0.604, 23.745], [7.413, 9.354, 21.931], [4.569, 5.85, 19.688], [7.17, 0.685, 18.339], [0.738, 7.609, 20.069], [10.182, 0.608, 23.694], [4.885, 9.36, 21.735], [3.288, 9.325, 18.225], [2.015, 4.061, 18.277], [1.051, 4.104, 22.22], [2.49, 4.102, 23.746], [4.932, 7.608, 23.693], [8.887, 5.854, 23.32], [0.387, 2.818, 17.803], [7.741, 4.104, 23.749], [2.164, 2.354, 21.932], [9.773, 2.505, 19.51], [7.176, 7.596, 18.306], [3.879, 1.093, 14.277], [6.99, 4.071, 18.102], [6.049, 0.592, 20.095], [2.491, 0.603, 23.746], [6.055, 7.554, 20.109], [8.642, 9.636, 17.868], [0.728, 0.605, 19.973], [7.413, 2.355, 21.933], [3.636, 5.853, 23.321], [3.637, 9.352, 23.32], [6.301, 4.105, 22.221], [9.903, 4.952, 15.197], [9.819, 5.841, 19.609], [9.909, 9.395, 19.572], [2.163, 9.354, 21.932], [3.443, 4.074, 19.825], [0.535, 5.967, 17.947], [8.33, 2.506, 17.766], [0.748, 4.159, 20.016], [5.727, 6.162, 17.991], [1.887, 0.457, 16.512], [5.816, 2.22, 18.128], [8.677, 4.136, 19.782], [4.527, 2.316, 19.663], [1.05, 0.604, 22.221], [8.887, 2.354, 23.322], [10.182, 4.109, 23.69], [10.136, 2.361, 21.736], [6.089, 9.331, 18.216], [7.742, 7.604, 23.746], [1.051, 7.604, 22.218], [8.886, 9.354, 23.321], [2.491, 7.602, 23.744], [10.135, 9.363, 21.734], [10.135, 5.862, 21.735], [4.685, 9.312, 19.686], [0.151, 7.513, 15.018], [8.72, 0.729, 19.712], [2.107, 7.594, 18.31], [2.163, 5.852, 21.932], [2.114, 0.413, 18.478], [6.301, 7.604, 22.22], [0.709, 9.182, 18.006], [6.3, 0.603, 22.22], [5.978, 4.163, 19.932], [7.414, 5.853, 21.934], [10.182, 7.609, 23.691], [3.502, 7.558, 19.897], [3.636, 2.353, 23.322], [4.886, 2.359, 21.738], [4.931, 4.108, 23.693], [4.932, 0.605, 23.692], [4.885, 5.862, 21.736], [8.517, 2.032, 14.692], [9.634, 6.447, 16.348], [7.208, 1.96, 12.155], [2.45, 2.063, 15.573], [10.089, 0.965, 13.943], [8.73, 7.656, 19.616], [7.133, 0.124, 16.13], [6.061, 4.212, 16.355], [1.251, 9.175, 15.636], [2.465, 7.705, 16.321], [0.646, 2.427, 14.856], [6.347, 1.431, 14.289], [9.64, 3.099, 15.949], [8.337, 5.765, 17.891], [2.994, 2.24, 18.167], [3.187, 5.794, 18.084], [0.698, 6.208, 13.707], [4.356, 5.464, 16.216], [10.079, 6.682, 12.196], [2.774, 4.008, 16.234]]}, "structure_after_r2SCAN": {"cell_angstrom": [10.5, 10.5, 29.0], "elements": "O Si O Si O O O Si Si Si Si O O O O O O O Si O O O O O O O O Si Si O O O Si Si Si Si O O O O O Si O Si Si O O Si O O O Si Si Si O O Si O O O O O O O O O O Si Si O O Si O O O Hf Hf O O O O Hf Hf O O Hf O O O Hf Hf O Hf O O O O O O Hf Hf Hf O Hf Hf O O O O O O O O O Hf Hf Hf O O O O Hf Hf O O O Hf O O Hf O Hf Hf O Hf O O O O Hf O O O O O Sc O Sc Sc O O O Sc O O Y Sc O O O Sc Y O O", "tags": "00011100100010000111001100100010110000110000111000011111110011111011111012211122112222122111112111222211121111111112222122222211112121212212222211111111111111111111", "positions_angstrom": [[5.39, 8.342, 5.885], [2.246, 3.444, 5.969], [2.34, 6.485, 7.953], [2.183, 8.49, 11.848], [9.068, 4.95, 10.74], [6.371, 10.053, 12.931], [1.194, 2.421, 5.251], [0.856, 8.887, 6.467], [7.98, 4.061, 9.994], [4.861, 2.137, 6.583], [2.404, 6.354, 6.324], [0.125, 1.775, 7.576], [9.774, 8.682, 10.041], [1.341, 10.381, 6.03], [5.27, 7.155, 8.201], [6.27, 3.005, 6.595], [5.158, 4.375, 8.444], [3.246, 3.753, 10.139], [2.839, 0.607, 13.055], [5.812, 8.573, 10.675], [3.773, 2.955, 5.676], [7.704, 4.504, 8.479], [7.916, 8.185, 16.029], [5.341, 3.232, 13.123], [3.962, 6.274, 5.955], [1.108, 8.76, 8.065], [2.381, 8.08, 10.249], [6.443, 4.4, 7.448], [5.823, 9.786, 6.499], [7.312, 9.922, 5.91], [8.256, 8.4, 12.074], [1.628, 7.661, 5.729], [5.994, 3.074, 11.71], [8.33, 1.377, 11.074], [0.986, 2.712, 8.556], [5.941, 8.342, 9.056], [6.418, 5.698, 6.456], [5.719, 9.681, 8.127], [3.155, 9.809, 12.107], [0.612, 8.988, 12.065], [4.353, 1.982, 8.135], [0.433, 1.247, 6.073], [5.031, 0.62, 6.025], [8.786, 10.09, 6.462], [9.819, 8.127, 11.604], [7.728, 10.34, 10.484], [2.386, 7.259, 12.878], [1.553, 7.498, 8.966], [9.752, 8.802, 6.2], [9.444, 0.815, 5.611], [1.853, 4.984, 5.634], [2.1, 2.976, 11.013], [0.136, 5.049, 10.378], [6.918, 9.264, 11.705], [1.486, 0.147, 13.82], [2.511, 2.022, 12.235], [8.334, 9.774, 16.008], [5.266, 2.348, 10.445], [0.121, 3.906, 9.204], [8.699, 10.322, 8.078], [7.559, 8.111, 8.933], [6.71, 4.325, 10.978], [9.661, 1.063, 11.827], [0.507, 6.425, 9.608], [1.525, 1.943, 9.872], [2.088, 3.343, 7.568], [1.134, 4.26, 11.482], [8.531, 9.331, 9.307], [4.476, 3.138, 9.269], [8.339, 2.454, 9.886], [9.641, 10.14, 15.149], [5.295, 6.881, 6.599], [3.449, 0.898, 19.692], [7.655, 0.914, 23.465], [7.327, 9.664, 21.652], [4.488, 6.146, 19.419], [7.115, 0.981, 18.084], [0.663, 7.931, 19.8], [10.096, 0.919, 23.414], [4.799, 9.67, 21.455], [3.186, 9.628, 17.979], [1.928, 4.347, 18.016], [0.965, 4.414, 21.94], [2.404, 4.412, 23.467], [4.846, 7.918, 23.414], [8.801, 6.164, 23.04], [0.342, 3.03, 17.572], [7.655, 4.414, 23.469], [2.078, 2.664, 21.653], [9.68, 2.792, 19.261], [7.084, 7.888, 18.06], [3.887, 1.121, 14.195], [6.855, 4.365, 17.762], [5.957, 0.908, 19.816], [2.405, 0.913, 23.466], [5.972, 7.865, 19.849], [8.597, 9.921, 17.641], [0.644, 0.89, 19.69], [7.327, 2.665, 21.653], [3.55, 6.163, 23.042], [3.551, 9.662, 23.04], [6.215, 4.415, 21.942], [9.877, 5.147, 15.0], [9.704, 6.113, 19.348], [9.856, 9.668, 19.302], [2.077, 9.664, 21.652], [3.351, 4.335, 19.554], [0.423, 6.268, 17.689], [8.258, 2.817, 17.482], [0.667, 4.465, 19.739], [5.579, 6.569, 17.718], [1.845, 0.731, 16.235], [5.752, 2.496, 17.824], [8.598, 4.419, 19.544], [4.462, 2.618, 19.366], [0.964, 0.914, 21.941], [8.801, 2.664, 23.042], [10.096, 4.419, 23.411], [10.05, 2.671, 21.456], [6.019, 9.637, 17.96], [7.656, 7.914, 23.466], [0.965, 7.914, 21.938], [8.8, 9.664, 23.041], [2.405, 7.912, 23.465], [10.049, 9.673, 21.455], [10.049, 6.173, 21.455], [4.601, 9.629, 19.409], [0.171, 7.667, 14.844], [8.631, 1.03, 19.463], [2.037, 7.881, 18.106], [2.077, 6.162, 21.652], [2.028, 0.738, 18.188], [6.215, 7.914, 21.941], [0.645, 9.444, 17.703], [6.214, 0.913, 21.94], [5.885, 4.478, 19.617], [7.328, 6.163, 21.654], [10.096, 7.919, 23.411], [3.423, 7.866, 19.656], [3.55, 2.663, 23.042], [4.8, 2.67, 21.458], [4.845, 4.418, 23.413], [4.846, 0.915, 23.413], [4.799, 6.172, 21.457], [8.535, 2.188, 14.493], [9.526, 6.674, 16.107], [7.163, 1.92, 12.055], [2.494, 2.383, 15.397], [10.114, 1.146, 13.774], [8.654, 7.942, 19.361], [7.115, 0.356, 15.926], [5.835, 4.624, 16.131], [1.226, 9.377, 15.459], [2.523, 7.906, 16.103], [0.681, 2.626, 14.648], [6.303, 1.433, 14.138], [9.629, 3.284, 15.722], [8.211, 6.043, 17.651], [2.965, 2.55, 17.78], [3.066, 6.077, 17.89], [0.766, 6.248, 13.67], [4.117, 5.97, 15.954], [10.204, 6.625, 12.049], [2.589, 4.42, 15.931]]}, "run_times": ["melt and quench of 2 cells with the learned potential PET-MAD, 64 runs (164 atoms): 3,015 to 5,520 s each on 4 vCPUs (AMD EPYC, Intel Xeon).", "r²SCAN relaxation, 128 runs (164 atoms): 101 to 997 s each on 16 vCPUs (AMD EPYC, Intel Xeon).", "HSE06 single point, 4 runs (164 atoms): 421 to 898 s each on 16 vCPUs (AMD EPYC, Intel Xeon)."]}